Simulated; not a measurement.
{"formula": "MgSeO4", "space_group": "Cmce", "property": "effective masses", "method": {"name": "r²SCAN without spin–orbit coupling or phonons, as the bare bands' conductivity masses, averaged over each edge's carriers at 300 K", "program": "The DFT code and BoltzTraP2 26.3.1", "known_error": "We have no test on bands as narrow as its holes', whose masses depend strongly on the functional, and whose real carriers often hop as small polarons, while in our tests the electrons' masses of 12 semiconductors were 8% off HSE06's."}, "notes": ["A carrier's mass is the harmonic mean over directions.", "The distance to the next band is the least at one k-point, among the states within 0.1 eV of the edge.", "Coordinates of k are in the reciprocal axes of the conventional cell.", "The remaining notes are on the crystal's structure and ground state.", "The gap in r²SCAN is typically 20 to 30% too narrow, by our tests."], "values": {"electron_mass_mₑ": 0.47, "electron_masses_by_direction_mₑ": {"along c": 0.37, "along b": 0.53, "along a": 0.55}, "electron_density_of_states_mass_mₑ": 0.46, "effective_density_of_conduction_states_at_300_K_per_cm3": 8e+18, "conduction_bottom_at": "Γ", "distance_to_the_next_conduction_band_eV": 1.66, "hole_mass_mₑ": 3.9, "hole_masses_by_direction_mₑ": {"along a": 2.2, "along c": 4.0, "along b": 18}, "hole_density_of_states_mass_mₑ": 6.5, "effective_density_of_valence_states_at_300_K_per_cm3": 4.2e+20, "valence_top_at": "near k = (0, 0, 0.43)", "distance_to_the_next_valence_band_eV": 0.0}, "structure": {"cell": {"a": 6.677, "b": 13.315, "c": 6.311}, "sites": [["Mg", "8f", 0, 0.1072, 0.1345], ["Se", "8f", 0, 0.1296, 0.6023], ["O", "8f", 0, 0.0517, 0.8075], ["O", "8f", 0, 0.2413, 0.7043], ["O", "16g", 0.1879, 0.1099, 0.4395]], "relaxed_in": "r²SCAN", "starting_structure": "a guess, made by putting other elements into another crystal's structure, and relaxing or resizing it with learned potentials"}, "ground_state": {"method": "r²SCAN", "program": "dft", "energy_above_hull_meV_per_atom": 59, "magnetic_order": "none"}, "notes_on_the_results": {"notes": ["The remaining notes are on the crystal's structure and ground state.", "The crystal lies 59 meV per atom above another structure of this formula, one from the Materials Project in space group Cmcm."]}, "run_times": {"this_property": ["r²SCAN single point with band energies, 6 runs (24 atoms, 36 k-points): from 14 s (bands at 51 k-points) to 24 s (bands at 320 k-points) on 16 vCPUs (Intel Xeon), summing to 2.1 min.", "r²SCAN single point with band energies (24 atoms, 36 k-points, bands at 1 k-point): 15 s on 4 vCPUs (Intel Xeon).", "BoltzTraP2, band interpolation and Boltzmann transport (24 atoms, 7 bands, 516 irreducible k-points): 16 s on 4 vCPUs (AMD EPYC).", "Together these used 36 vCPU-minutes."]}}